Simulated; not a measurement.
{"property": "core-level binding energies and their shifts (XPS)", "surface": "Si(100)-(2×1), with one NH₂ and one H on each dimer, and every NH₂ on the same side of the row", "species": "HBr (hydrogen bromide), after a reaction on the surface. It is split into Br (with no bond to the surface) and H (bonded to the surface's N). Within the adsorbate 1 Br–H bond opened.", "structure_from": "r²SCAN+rVV10 in our DFT code relaxed it, after a search with a learned potential. That search was for the whole adsorbate and met this product on the way, so other products may lie lower, and the barrier to it wasn't calculated. In that functional it lies at -1.07 eV from the clean slab and the free adsorbate.", "series": ["Core levels of the products of the adsorption of the hydrides of Ge, As, Se and Br on Si(100)-(2×1), with one NH₂ and one H on each dimer, and every NH₂ on the same side of the row, changing the element", "Core levels of the products of the adsorption of the hydrogen halides on Si(100)-(2×1), with one NH₂ and one H on each dimer, and every NH₂ on the same side of the row, changing the halogen", "Core levels of the products of the adsorption of HBr on Si(100), changing how the surface is ended"], "slab": "The slab was cut from the bulk crystal, with 7 atomic layers and an H-capped back. The lowest 2 layers and their H are held. The top's arrangement is the lowest in DFT of several that annealing with the learned potential PET-MAD-S proposed. Here its cell has 56 Si, 29 H, 4 N and Br in all, on 1.18 nm², which makes 0.85 of the added species per nm².", "definition": "A binding energy is the energy that takes one electron out of that atom's core shell, with the other electrons relaxed and the nuclei held, as in the main line of an X-ray photoelectron spectrum (XPS). It counts from the clean face's vacuum level, with the substrate's own lines held where they are on the clean face, as spectra are aligned in practice. A measured spectrum counts from the sample's Fermi level, and so lies several eV lower, so it's the distances between the lines here, the substrate's included, that compare with one. A shift is this line less the other, so that a positive one is a higher binding energy. Its initial-state part is the change in the depth of the shell's Kohn–Sham level without a hole, and its final-state part is the rest, which is negative where the hole is better screened. Satellites, multiplets and vibrations are left out.", "method": "Plane-wave PAW DFT in VASP 6.6.1, in r²SCAN, HSE06 and PBEsol, all on that one structure, with a cutoff of 450 eV, real-space projectors, Gaussian smearing of 0.05 eV, a shifted 2×2 mesh, and the Coulomb kernel cut off across the vacuum. The PAW files are Si_GW, H, N_GW and Br_GW. Each energy is the difference of two self-consistent total energies, with and without the hole (ΔSCF). The hole is spherical and has no spin, and the rest of the core is frozen. The runs have no spin. The electron leaves the slab. Our own classical correction turns the thin slab, with a hole in every cell, into a thick solid with one hole. It treats the hole as a charge in a layered dielectric (after Komsa and Pasquarello, Phys. Rev. Lett. 110, 095505, 2013), whose permittivity is the slab's own answer to a field in r²SCAN. With a hole the bands' fillings are held, with few or no empty bands, so VASP's warnings of too few bands and of their order are expected. The energy is minimised until a step gains under 3 meV, or for at most 16 steps (twice, if those still gain over 30), in PBEsol from the ground state's orbitals, and then in each other functional from the last one's. That aims at the state which grows out of the ground state, though where the hole pulls an empty level down, electrons can drift into it. HSE06 took one point of that mesh, plus r²SCAN's change from there to the whole mesh. Charges are Bader's, from critic2, and count the hole's own. They're only a rough guide to a shift, since a hole makes its atom's basin swell, and the border between two atoms of one element moves easily. So a species' gain of Bader electrons overstates what the hole draws from the slab, most of all where its atom is bonded to the surface. A bond here is a distance within about 0.4 Å of the sum of two covalent radii.", "scale": "The calculation gives only differences, so each functional is made to match one measured line of each element, which no shift depends on: Br 3d5/2 at 77.36 eV in HBr gas (as given by Beach, 1985); N 1s at 405.52 eV in NH3 gas (as given by Jana and Herbert, 2023); Si 2p3/2 at 107.1 eV in SiH4 gas (our estimate from the 107.3 eV that Ozaki et al., 2016 give for Si 2p, which we take for the doublet's centre).", "known_errors": "Our lab check was on bare and ended faces of Si, Ge, diamond and SiC, small organic molecules on Si and Ge, and bare III–V faces. r²SCAN missed 31 measured shifts between two lines of one element in one sample by 0.12 eV on average, or 25% of their mean size (HSE06 by 0.12 eV and PBEsol by 0.14 eV), and by 0.6 at most, and had the right sign in 24 of the 25 of 0.2 eV or more. It missed 6 distances between lines of unlike elements by 0.17 eV on average, or 0.06% (HSE06 by 0.16 eV and PBEsol by 0.24 eV), and by 0.3 at most. In a change of those from one species or surface to another it missed by 0.23 eV, or 25% of the changes' mean size. That met our own marks. It had no case like this one, with such a species on this sort of substrate, so these values' errors may be larger. On the molecules by which we chose the PAW files, r²SCAN's shifts differed on average from those of all-electron PySCF, whose whole core relaxes, by 0.08 eV for Br (3%; 4 molecules; 0.01 eV in the final-state part alone), 0.04 eV for N (1%; 8 molecules; 0.02 eV in the final-state part alone) and 0.18 eV for Si (7%; 6 molecules; 0.11 eV in the final-state part alone). In tests on a few insulators and semiconductors, a line moved by 0.03 eV on average and 0.16 at most with the holes twice as far apart, at the same coverage (21 holes, in PBEsol); by 0.03 eV on average and 0.10 at most with a thicker slab (9 holes, in PBEsol); by 0.01 eV on average and 0.08 at most with a finer k-mesh (15 holes, in PBEsol); by 0.03 eV on average and 0.13 at most with a cutoff of 600 eV and exact projectors (9 holes, in r²SCAN). No shift of a surface species from a free molecule was checked against measurements, and such a one also has the error of the face's vacuum level. The lines are for this coverage, and include the field of the species in the other cells. In three PBEsol tests outside metals, a quarter of the coverage moved a line by 0.14 to 0.37 eV, or 14 to 27% of the species' change to the vacuum level. A line also depends on its structure: bonds 0.02 Å shorter moved one molecule's Hf 4f by 0.22 eV.", "substrate": {"about": "Its own lines are of a hole on one atom near the clean slab's middle, which is only 6 Å under its outermost atoms, moved by their initial-state shifts to the mean of that element's atoms there.", "binding_energy_eV": {"Si 2p3/2": {"r²SCAN": 103.25, "HSE06": 103.36, "PBEsol": 103.39}}, "standard_deviation_of_those_atoms'_levels_in_r²SCAN_eV": {"Si": 0.16}, "electronic_permittivity_in_the_slab's_middle_in_r²SCAN": 11.5, "change_of_the_vacuum_level_from_the_clean_face's_in_r²SCAN_eV": 0.8}, "lines": [{"line": "Br 3d5/2", "atom": "Br1", "which_is": "Br (which has no bond to the surface)", "atoms_like_it_with_itself": 1, "hydrogen_bonds": ["accepted from N, 2.07 Å from the H", "accepted from N, 2.45 Å from the H"], "height_over_the_clean_face's_outermost_heavy_atom_ang": 1.2, "binding_energy_eV": {"r²SCAN": 71.45, "HSE06": 71.42, "PBEsol": 71.59}, "shifts": [{"from": "free HBr's Br bonded to H", "eV": {"r²SCAN": -5.91, "HSE06": -5.94, "PBEsol": -5.77}, "initial-state_part_in_r²SCAN_eV": -3.15, "final-state_part_in_r²SCAN_eV": -2.76}], "in_r²SCAN": {"bader_charge_without_and_with_the_hole_e": [-0.73, 0.04], "species'_gain_of_bader_electrons_with_the_hole": 0.23, "correction_for_the_hole's_images_already_included_eV": 2.91}}, {"line": "N 1s", "atom": "N2", "which_is": "surface N bonded to 3 H and Si", "atoms_like_it_with_itself": 1, "bond_lengths_ang": {"H": [1.02, 1.03, 1.07], "Si": [1.87]}, "hydrogen_bonds": ["donated to N, 2.16 Å from the H", "donated to Br, 2.07 Å from the H"], "height_over_the_clean_face's_outermost_heavy_atom_ang": 0.0, "binding_energy_eV": {"r²SCAN": 404.67, "HSE06": 404.73, "PBEsol": 404.55}, "in_r²SCAN": {"bader_charge_without_and_with_the_hole_e": [-1.52, -1.45], "correction_for_the_hole's_images_already_included_eV": 2.66}}], "agreement_of_the_functionals": {"shifts_whose_sign_they_agree_on": 1, "shifts_whose_sign_they_disagree_on": 0, "their_mean_span": "0.17 eV, or 3% of the shifts' mean size"}, "clean_face's_top_atoms'_binding_energies_in_r²SCAN_eV": ["N bonded to 2 H and Si, 0.0 Å deep: 402.50"], "structure": {"about": "In Å, with z along the outward normal. The atoms with lines are numbered, and the rest of the species and the slab's nearest atoms follow.", "cell_ang": [[10.872, 0.0, 0.0], [0.0, 10.872, 0.0], [0.0, 0.0, 22.0]], "atoms": ["Br1 0.00 0.00 0.00", "N2 -2.83 -0.21 -1.24", "H -3.36 0.65 -1.15", "H -3.45 -0.99 -0.99", "H -1.98 -0.15 -0.59", "Si -2.14 -0.47 -2.97", "H 0.18 2.40 -0.46", "H -0.14 -2.64 -1.48", "N -5.01 -2.48 -1.22", "H 2.81 0.25 -1.46", "N 0.44 3.06 -1.19", "Si -3.94 -1.35 -4.18", "H -5.81 -1.86 -1.10", "Si -0.43 -2.16 -2.85"]}, "run_times": ["the ground state of a slab in VASP, in PBEsol and then r²SCAN, with its answer to a field (90 atoms): 526 s on 16 vCPUs (AMD EPYC).", "the ground state of a slab in VASP, in PBEsol and then r²SCAN and then HSE06 (90 atoms): 537 s on 16 vCPUs (AMD EPYC).", "a core hole of a slab in VASP, in PBEsol and then r²SCAN, 2 runs (90 atoms): 199 to 271 s each on 16 vCPUs (AMD EPYC, Intel Xeon).", "a core hole of a slab in VASP, in PBEsol and then r²SCAN and then HSE06, 2 runs (90 atoms): 398 to 433 s each on 16 vCPUs (AMD EPYC, Intel Xeon)."]}